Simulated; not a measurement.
{"formula": "Ca3MnN3", "space_group": "P6_3/m", "property": "electric field gradients and quadrupole couplings", "method": {"name": "r²SCAN", "program": "dft", "known_error": "In our tests on 74 crystals, none a known magnet or with a U, 83 quadrupole couplings lay typically 10% from the measured ones, but small ones can be far off, and in four salts with nearly degenerate d orbitals Fe's Mössbauer splittings were mostly 1.6 to 3 times too large."}, "notes": ["The gradients are for atoms at rest. Vzz is the tensor's principal value of largest size. A coupling is the size of eQVzz/h, for the isotope's tabulated quadrupole moment Q (Stone, IAEA, INDC(NDS)-0833, 2021).", "The gradients are those of the magnetic state, whose order, uneven filling of the orbitals or slight distortion can give a site a gradient or an asymmetry that the structure's symmetry forbids. Where it makes a site's atoms differ, the largest is given. An NQR line leaves out the hyperfine field of that order, which would split it.", "The remaining notes are on the crystal's structure and ground state.", "r²SCAN can choose the wrong magnetic order, or give one to a crystal that really has none."], "caution": "Some of these results are doubtful; see the notes after them.", "values": {"sites": {"Ca": {"Vzz_1e21_V_per_m2": 5.15, "asymmetry": 0.27, "isotope": "43Ca", "quadrupole_coupling_size_MHz": 5.08, "highest_NQR_line_MHz": 1.08}, "Mn": {"Vzz_1e21_V_per_m2": -2.05, "asymmetry": 0.0, "Vzz_axis": "along c", "isotope": "55Mn", "quadrupole_coupling_size_MHz": 16.3, "highest_NQR_line_MHz": 4.9}, "N": {"Vzz_1e21_V_per_m2": -1.08, "asymmetry": 0.94, "isotope": "14N", "quadrupole_coupling_size_MHz": 0.532, "highest_NQR_line_MHz": 0.525}}}, "structure": {"cell": {"a": 7.161, "c": 5.005}, "sites": [["Ca", "6h", 0.3665, 0.0947, 0.25], ["Mn", "2c", "1/3", "2/3", 0.25], ["N", "6h", 0.1118, 0.7116, 0.25]], "relaxed_in": "r²SCAN", "starting_structure": "a calculated one from the Open Quantum Materials Database"}, "ground_state": {"method": "r²SCAN", "program": "dft", "energy_above_hull_meV_per_atom": 24, "magnetic_order": "antiferromagnetic"}, "notes_on_the_results": {"notes": ["By Löwdin's projections, Mn's d orbitals hold 5.57 electrons, and dxy + dx²−y² − (dxz + dyz)/2 − dz² is −0.82, with z along the axis of Vzz. These counts move charge from anions to cations, so they compare only between sites with like neighbours, and to about 0.03 electron. A positive imbalance makes Vzz more positive, but uneven p orbitals, which aren't counted, often outweigh it.", "Where the asymmetry is near 1, Vzz's sign and axis say little.", "The remaining notes are on the crystal's structure and ground state.", "The crystal lies 24 meV per atom above another structure of this formula, one from the Materials Project in space group Cmcm.", "Calculated moments can open a gap as narrow as this crystal's in one that is really a metal, as r²SCAN's do in TaSe₂, though a real gap may also be wider."]}, "run_times": {"this_property": ["r²SCAN single point with electric field gradients (14 atoms, 216 k-points, spin-polarised): 22 s on 16 vCPUs (AMD EPYC).", "r²SCAN single point (14 atoms, 216 k-points, spin-polarised): 25 s on 16 vCPUs (AMD EPYC).", "Together these used 13 vCPU-minutes."]}}